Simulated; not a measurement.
{"formula": "W17O47", "space_group": "P2/m", "property": "orbital make-up of the electronic states", "method": {"name": "r²SCAN+U (U = 3 eV on W), with Löwdin's projections of the states", "program": "our DFT code", "known_error": "In our tests on eleven compounds of Cr to Ni, VASP's U, which acts on other orbitals than our DFT code's, gave the d states 1 to 9 points more of the valence edge, in one made the lowest empty state another band's, and moved the d states' centre up by up to 0.4 eV and the anion's p down by up to 0.6 in the five where those were compared, while another choice of orbitals often changes a share by 10 to 60% of itself."}, "notes": ["Our DFT code projects the states on free atoms' orbitals, made orthogonal by Löwdin's method, and our own script averages over energy, so counts and shares are approximate.", "A shell's centre is the mean energy of the middle 80% of its filled states, over all its element's atoms, and its marks are the means around their 10% and 90% points. Its count includes its share of the bonds, so a formally empty shell has one too.", "What a shell has below the lowest energy that is counted, as in the 2s bands of N, O and F, is left out, so its count can be short.", "Energies are from the Fermi level, and states are counted down to −12 eV. A shell may have gaps between its marks, so its centre is a mean and needn't be a level. Weight in a distant band can pull a mark far out, and the centre too.", "The U lowers the filled states of the shell that it acts on and raises the empty ones, so these figures depend on its size.", "Densities of states are of both spins, and are converged to about 5%, except beside narrow peaks and in dips. Those at the Fermi level are averaged over about 0.1 eV, so beside a steep edge they take in its tail.", "The rest of the states lies in shells that aren't named, such as most elements' outer s, or in no orbital, as between the atoms. Most metals' empty p shells aren't projected on, so their neighbours' counts and shares take in part of that weight.", "These states are calculated without spin–orbit coupling, which would split W 5d.", "The remaining notes are on the crystal's structure and ground state.", "The magnetic orders were compared without spin–orbit coupling, which is strong on W, and can change which is lowest.", "r²SCAN+U can choose the wrong magnetic order, or give one to a crystal that really has none.", "A U can give moments to a compound with one d electron that really has none, as it does the metal SrVO₃, and VO₂, whose ions really pair."], "caution": "The crystal's structure or ground state is in some doubt; see the notes after the results.", "values": {"filled_shells": {"W 5d": {"electrons_per_atom": 3.1, "centre_eV": -6.41, "lower_mark_eV": -8.9, "upper_mark_eV": -2.0}, "O 2p": {"electrons_per_atom": 4.8, "centre_eV": -5.34, "lower_mark_eV": -8.3, "upper_mark_eV": -3.2}}, "states_at_the_fermi_level_per_eV_per_atom": 0.063, "mean_states_per_eV_per_atom_in_ranges_from_the_fermi_level": {"−1.5 to 0 eV": 0.083, "−0.3 to 0 eV": 0.065, "0 to 0.3 eV": 0.091, "0 to 1.5 eV": 0.27}, "shares_at_the_fermi_level_percent": {"W 5d": 77, "O 2p": 21, "the rest": 2}, "states_at_the_fermi_level_per_eV_per_atom_of_its_element": {"W 5d": 0.18, "O 2p": 0.018}}, "structure": {"cell": {"a": 12.415, "b": 3.788, "c": 18.912, "beta": 102.74}, "sites": [["W", "1a", 0, 0, 0], ["W", "2m", 0.003, 0, 0.1945], ["W", "2m", 0.0778, 0, 0.6239], ["W", "2m", 0.218, 0, 0.465], ["W", "2m", 0.259, 0, 0.7844], ["W", "2m", 0.281, 0, 0.9598], ["W", "2m", 0.3064, 0, 0.2878], ["W", "2m", 0.3898, 0, 0.6493], ["W", "2m", 0.4705, 0, 0.1437], ["O", "1b", 0, 0.5, 0], ["O", "2m", 0.0332, 0, 0.106], ["O", "2m", 0.0722, 0, 0.4007], ["O", "2m", 0.093, 0, 0.733], ["O", "2m", 0.1197, 0, 0.5396], ["O", "2m", 0.1408, 0, 0.2487], ["O", "2m", 0.1608, 0, 0.9984], ["O", "2m", 0.1734, 0, 0.86], ["O", "2m", 0.2425, 0, 0.6753], ["O", "2m", 0.2804, 0, 0.3881], ["O", "2m", 0.3384, 0, 0.5495], ["O", "2m", 0.3623, 0, 0.1931], ["O", "2m", 0.3729, 0, 0.882], ["O", "2m", 0.3935, 0, 0.0456], ["O", "2m", 0.4112, 0, 0.7626], ["O", "2m", 0.463, 0, 0.3371], ["O", "2n", 0.0101, 0.5, 0.8045], ["O", "2n", 0.0809, 0.5, 0.631], ["O", "2n", 0.2149, 0.5, 0.4703], ["O", "2n", 0.2595, 0.5, 0.7831], ["O", "2n", 0.2874, 0.5, 0.9563], ["O", "2n", 0.3043, 0.5, 0.2853], ["O", "2n", 0.3836, 0.5, 0.6517], ["O", "2n", 0.4793, 0.5, 0.1419]], "relaxed_in": "r²SCAN+U (U = 3 eV on W)", "starting_structure": "a calculated one from the Materials Project"}, "ground_state": {"method": "r²SCAN+U", "program": "our DFT code", "energy_above_hull_meV_per_atom": 0, "magnetic_order": "ferromagnetic", "kind_of_order_is_decided_in_this_method": false}, "notes_on_the_results": {"notes": ["Within 1.5 eV of the Fermi level the density of states, per eV and atom and averaged over about 0.1 eV, is highest (0.44) at +1.35 eV. Unaveraged, it is under 0.002, as in a gap or a very light band, from about −2.34 to −1.44 eV.", "The remaining notes are on the crystal's structure and ground state.", "One compound that might be among its lowest competing phases, W₈O₂₁ (from the Materials Project, space group Pbam, with 116 atoms in its primitive cell), went uncalculated, so the energy above the hull may be too low.", "The magnetic order is undecided, since the lowest states are too close to rank with confidence.", "The electrons with a U may settle in several states, and this is the lowest that a search found in this cell.", "The ground state's Fermi level lies about 1.4 eV above a gap of about 1.0 eV, with 8 electrons between them for every 64 atoms.", "The crystal comes out as a metal with its U, which suits insulators: a U favours moments, and an order of charges or orbitals that would open a gap can be missed."]}, "run_times": {"this_property": ["Our DFT code, r²SCAN+U single point with density of states (64 atoms, 81 k-points, 408-point k-mesh for the density of states, spin-polarised): 18 min on 16 vCPUs (AMD EPYC)."]}}